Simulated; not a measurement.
{"material": "amorphous SiO₂/largely crystalline HfO₂ with an oxide layer of 75% Ca and 25% Zr", "family": "dipole layers between amorphous silica and largely crystalline hafnia", "design": {"dopant": "Ca", "codopant": "Zr", "share": 25}, "added_cations_1e14_per_cm2": {"Ca": 5.44, "Zr": 1.81}, "method": "Learned potentials made this structure. NEP89 quenched the two films, and PET-MAD relaxed them, and then, with every mass set to 25 u, melted the middle of the stack at 5000 K, held it at 3200 K for 4.5 ps, cooled it to 1400 K in 9 ps and then to 100 K, and relaxed it. r²SCAN at 500 eV (PAW, Γ point, dipole correction) then relaxed it for up to 12 steps, towards 0.12 eV/Å. Atoms tagged 0 stayed where the potentials put them, and those tagged 2 moved as one body. The undoped stacks' and crystalline oxides' values were calculated beforehand in the DFT code, with the same PAW files. A threshold shift is the vacuum step of a blank, which is the same stack with a layer of HfO₂, less this stack's.", "check_against_measurements": "This method missed its check: for six elements, differences between mean shifts were 0.32 V off, where 0.25 was allowed and predicting no change gives 0.44. That supports a large change's direction, and not its size. The other quantities are unchecked. No measured shift was compared for Ca. No measured shift was compared for Zr.", "limits": "There is no silicon channel, gate metal or fixed charge, and the layer was put at the interface by hand. The potentials have no explicit long-range electrostatics. PET-MAD's energies favour large dipoles more than r²SCAN's do, so it probably exaggerates differences between layers. The slab's free faces can set its gap. The melt's height is fixed by an assumed volume for each oxide, which the added thickness mostly repeats.", "note": "This is one small glass. Its step scatters from glass to glass by 0.6 to 1.2 V, depending on the layer, so only the mean of many is a prediction. A state's shares are as the DFT code divides it among the atoms, and another division would give other shares.", "zero_of_the_shifts": "The blank only adds HfO₂ to HfO₂, which should shift nothing, yet its vacuum step lies 0.26 ± 0.05 V from that of the stack with no layer, for an unknown cause. So the zero of these shifts is unsure by about that much, and those from the blank were mostly more negative than the measured ones.", "threshold_shift_of_all_cells_V": {"mean": -0.646, "standard_error": 0.07, "cells": 127, "mean_from_the_stack_with_no_layer": -0.382}, "r2SCAN": {"vacuum_step_hafnia_less_silica_eV": -1.216, "slab_gap_eV": 4.233, "highest_filled_state_shares": {"O": 0.94, "Si": 0.03, "Hf": 0.01, "Zr": 0.0, "Ca": 0.02}, "lowest_empty_state_shares": {"O": 0.4, "Si": 0.0, "Hf": 0.59, "Zr": 0.0, "Ca": 0.0}, "threshold_shift_V": -0.304, "largest_force_left_eV_per_angstrom": 0.105, "dopants": {"Ca": {"effective_coordination_number": 4.79, "oxygen_bond_angstrom": 2.386, "share_of_its_oxygens_on_Si": 0.69, "share_of_its_oxygens_on_Hf": 0.45}, "Zr": {"effective_coordination_number": 5.54, "oxygen_bond_angstrom": 2.108, "share_of_its_oxygens_on_Si": 0.36, "share_of_its_oxygens_on_Hf": 0.73}}, "Si_O_Si_bridges": 40, "oxygens_on_one_Si": 16, "O_O_bonds": 0}, "structure_from_the_learned_potentials": {"cell_angstrom": [10.5, 10.5, 29.0], "elements": "O Si O Si O O O Si O O Si Si O O Si Si O Si O Si O O O O O O Si O O Si Si O Si O O O O O O O O O Si O Si Si Si Si O O O O O O O O Si Si O O O O Si Si O O Si O O O O Si O O Hf O Hf O O O O O O O Hf Hf O Hf O O O O O O O O O O O Hf O Hf O O O Hf Hf O Hf O Hf O O O O Hf O O O O O Hf Hf Hf O Hf O Hf O O O O O Hf Hf O Hf Hf Hf O Hf O Hf O Zr O Ca O Ca O Ca O Zr Ca Ca O O O O Ca O O", "tags": "100110101110011100010110001110011100100000011001011110001000101100111110121121111111111222122111222222212111222122212121222111112221211222211122111111111111111111", "positions_angstrom": [[7.716, 0.03, 10.512], [8.084, 5.656, 6.768], [2.458, 1.23, 7.965], [0.039, 9.662, 12.841], [4.234, 6.472, 10.164], [4.621, 7.228, 5.673], [2.871, 2.902, 9.91], [8.967, 0.831, 7.353], [1.598, 5.14, 13.771], [5.356, 0.039, 12.94], [0.954, 1.708, 11.992], [7.81, 8.662, 6.97], [7.625, 8.585, 8.603], [8.232, 6.503, 10.918], [3.392, 7.047, 11.459], [6.825, 9.463, 9.76], [8.011, 5.58, 8.397], [2.859, 3.557, 5.935], [8.404, 7.239, 6.441], [8.322, 5.262, 14.484], [5.014, 1.647, 7.411], [9.232, 9.797, 13.792], [1.015, 0.456, 13.049], [6.356, 9.006, 6.338], [0.539, 3.223, 8.133], [4.599, 8.04, 8.137], [4.245, 2.332, 10.635], [9.605, 4.434, 10.553], [8.316, 4.371, 15.865], [5.016, 5.669, 6.087], [3.93, 6.607, 8.563], [5.798, 8.874, 10.929], [1.226, 7.383, 9.378], [3.836, 6.069, 12.647], [9.648, 1.973, 6.404], [4.716, 5.544, 7.665], [10.145, 9.578, 11.256], [10.43, 6.488, 9.121], [6.643, 5.344, 6.003], [5.637, 10.237, 8.926], [2.336, 6.854, 8.321], [2.965, 3.714, 7.547], [6.07, 1.26, 8.558], [4.546, 3.429, 11.8], [4.742, 0.758, 14.336], [10.417, 3.417, 6.614], [4.815, 8.59, 6.607], [6.521, 9.808, 16.163], [9.85, 0.458, 8.647], [1.063, 1.036, 10.484], [8.042, 9.134, 16.183], [9.897, 2.247, 12.073], [1.806, 7.024, 10.923], [3.967, 4.629, 5.34], [7.546, 1.38, 7.911], [0.984, 8.976, 9.212], [4.661, 9.844, 11.613], [3.644, 0.997, 6.822], [3.87, 9.921, 6.392], [9.304, 4.615, 6.384], [3.984, 0.7, 10.98], [1.226, 3.705, 5.632], [9.006, 5.802, 9.722], [9.017, 3.628, 11.877], [8.76, 9.914, 6.565], [3.258, 1.998, 5.576], [0.209, 10.28, 9.851], [3.514, 10.358, 14.833], [5.631, 2.288, 9.754], [7.504, 3.175, 11.845], [1.999, 2.776, 12.512], [2.073, 2.758, 8.499], [1.254, 3.393, 16.206], [3.125, 9.027, 21.838], [8.537, 3.754, 17.729], [3.247, 7.624, 17.975], [1.373, 7.913, 22.123], [8.47, 7.618, 20.006], [1.332, 7.589, 19.75], [4.248, 2.298, 14.367], [6.511, 10.318, 17.743], [9.941, 7.856, 17.814], [4.866, 2.394, 19.974], [1.398, 2.245, 19.977], [3.285, 1.132, 19.485], [3.103, 6.19, 19.435], [8.35, 10.468, 19.452], [10.124, 0.0, 23.226], [8.372, 4.098, 23.652], [4.871, 4.097, 23.66], [3.09, 10.134, 17.997], [8.375, 1.292, 23.601], [1.376, 9.352, 23.65], [4.802, 7.647, 20.03], [6.772, 2.729, 17.883], [2.684, 5.06, 17.744], [10.123, 9.028, 21.837], [8.372, 9.35, 23.652], [4.873, 6.54, 23.602], [3.125, 5.247, 23.228], [10.12, 1.25, 21.641], [3.125, 10.497, 23.229], [1.37, 6.542, 23.595], [8.32, 2.45, 20.031], [1.369, 1.293, 23.598], [10.029, 1.148, 19.6], [10.192, 6.304, 19.423], [10.339, 5.029, 17.835], [6.624, 10.498, 23.228], [3.126, 3.778, 21.837], [8.372, 2.662, 22.126], [10.045, 2.392, 18.007], [6.619, 3.779, 21.839], [3.125, 1.251, 21.646], [4.874, 9.348, 23.655], [1.34, 3.595, 18.315], [6.618, 6.501, 21.646], [3.008, 2.324, 17.899], [6.621, 9.029, 21.836], [0.704, 10.187, 19.104], [10.123, 6.5, 21.642], [8.372, 7.913, 22.126], [6.622, 5.247, 23.23], [1.468, 8.778, 17.88], [8.15, 5.194, 19.106], [8.24, 8.83, 18.347], [4.943, 5.206, 19.123], [4.797, 8.919, 18.33], [1.376, 4.1, 23.652], [3.125, 6.501, 21.644], [4.877, 1.291, 23.604], [1.35, 5.044, 19.874], [8.375, 6.539, 23.596], [3.338, 4.04, 13.388], [6.517, 6.266, 19.612], [10.124, 3.776, 21.837], [4.873, 7.911, 22.127], [1.375, 2.662, 22.125], [10.124, 5.248, 23.225], [6.589, 7.688, 18.21], [6.607, 1.366, 19.406], [4.976, 10.425, 19.688], [4.872, 2.66, 22.129], [6.622, 1.253, 21.644], [10.019, 8.433, 15.348], [9.317, 6.582, 14.734], [0.059, 6.31, 12.59], [1.412, 7.373, 16.011], [7.736, 0.881, 12.468], [0.73, 8.343, 13.505], [2.011, 1.203, 15.907], [3.659, 4.825, 15.269], [1.738, 5.273, 15.767], [4.644, 3.834, 17.218], [6.309, 5.229, 11.802], [0.658, 9.838, 16.286], [9.262, 4.537, 13.242], [6.193, 0.559, 15.175], [3.583, 8.628, 11.985], [3.398, 8.157, 14.786], [6.889, 5.559, 13.893], [5.271, 8.772, 16.184]]}, "structure_after_r2SCAN": {"cell_angstrom": [10.5, 10.5, 29.0], "elements": "O Si O Si O O O Si O O Si Si O O Si Si O Si O Si O O O O O O Si O O Si Si O Si O O O O O O O O O Si O Si Si Si Si O O O O O O O O Si Si O O O O Si Si O O Si O O O O Si O O Hf O Hf O O O O O O O Hf Hf O Hf O O O O O O O O O O O Hf O Hf O O O Hf Hf O Hf O Hf O O O O Hf O O O O O Hf Hf Hf O Hf O Hf O O O O O Hf Hf O Hf Hf Hf O Hf O Hf O Zr O Ca O Ca O Ca O Zr Ca Ca O O O O Ca O O", "tags": "100110101110011100010110001110011100100000011001011110001000101100111110121121111111111222122111222222212111222122212121222111112221211222211122111111111111111111", "positions_angstrom": [[7.666, 0.031, 10.522], [8.084, 5.656, 6.768], [2.458, 1.23, 7.965], [-0.23, 9.55, 12.75], [4.218, 6.435, 10.16], [4.621, 7.228, 5.673], [2.806, 2.907, 9.927], [8.967, 0.831, 7.353], [1.391, 5.037, 13.519], [5.24, 0.08, 12.815], [0.84, 1.586, 12.0], [7.81, 8.662, 6.97], [7.625, 8.585, 8.603], [8.298, 6.483, 10.922], [3.327, 7.017, 11.423], [6.809, 9.451, 9.76], [8.011, 5.58, 8.397], [2.859, 3.557, 5.935], [8.404, 7.239, 6.441], [8.084, 5.028, 14.303], [5.014, 1.647, 7.411], [8.92, 9.654, 13.627], [0.721, 0.347, 13.076], [6.356, 9.006, 6.338], [0.539, 3.223, 8.133], [4.599, 8.04, 8.137], [4.183, 2.279, 10.601], [9.566, 4.373, 10.445], [7.952, 4.012, 15.579], [5.016, 5.669, 6.087], [3.93, 6.607, 8.563], [5.756, 8.832, 10.891], [1.217, 7.386, 9.361], [3.696, 6.059, 12.635], [9.648, 1.973, 6.404], [4.716, 5.544, 7.665], [10.016, 9.496, 11.153], [10.43, 6.488, 9.121], [6.643, 5.344, 6.003], [5.637, 10.237, 8.926], [2.336, 6.854, 8.321], [2.965, 3.714, 7.547], [6.07, 1.26, 8.558], [4.477, 3.355, 11.78], [4.518, 0.706, 14.214], [10.417, 3.417, 6.614], [4.815, 8.59, 6.607], [6.152, 9.508, 15.906], [9.85, 0.458, 8.647], [1.065, 0.923, 10.518], [7.647, 8.812, 15.891], [9.808, 2.164, 11.948], [1.761, 6.998, 10.889], [3.967, 4.629, 5.34], [7.546, 1.38, 7.911], [0.984, 8.976, 9.212], [4.592, 9.816, 11.514], [3.644, 0.997, 6.822], [3.87, 9.921, 6.392], [9.304, 4.615, 6.384], [3.894, 0.647, 10.851], [1.226, 3.705, 5.632], [9.016, 5.785, 9.69], [8.925, 3.521, 11.712], [8.76, 9.914, 6.565], [3.258, 1.998, 5.576], [0.17, 10.241, 9.835], [3.237, 10.301, 14.513], [5.575, 2.283, 9.734], [7.413, 3.092, 11.622], [1.934, 2.56, 12.57], [2.073, 2.758, 8.499], [0.857, 3.167, 15.816], [2.67, 8.615, 21.465], [8.105, 3.326, 17.431], [2.839, 7.232, 17.677], [0.918, 7.501, 21.751], [7.994, 7.197, 19.655], [0.891, 7.23, 19.418], [4.155, 2.27, 14.366], [6.125, 9.901, 17.517], [9.54, 7.573, 17.525], [4.401, 1.969, 19.593], [0.932, 1.966, 19.642], [2.723, 0.65, 19.083], [2.69, 5.792, 19.11], [8.071, 10.033, 19.091], [9.669, -0.412, 22.853], [7.917, 3.685, 23.28], [4.416, 3.685, 23.287], [2.758, 9.723, 17.5], [7.92, 0.88, 23.228], [0.92, 8.939, 23.277], [4.39, 7.227, 19.679], [6.334, 2.33, 17.54], [2.251, 4.689, 17.447], [9.668, 8.615, 21.464], [7.917, 8.937, 23.279], [4.418, 6.128, 23.23], [2.67, 4.835, 22.856], [9.665, 0.838, 21.269], [2.67, 10.084, 22.856], [0.915, 6.129, 23.222], [7.908, 2.038, 19.639], [0.914, 0.881, 23.226], [9.667, 0.752, 19.235], [9.758, 5.919, 19.08], [9.904, 4.68, 17.488], [6.168, 10.086, 22.856], [2.671, 3.365, 21.465], [7.916, 2.25, 21.754], [9.647, 1.989, 17.626], [6.164, 3.366, 21.466], [2.67, 0.838, 21.274], [4.419, 8.936, 23.283], [0.898, 3.246, 17.961], [6.163, 6.089, 21.274], [2.492, 1.906, 17.532], [6.166, 8.617, 21.464], [0.707, 9.987, 18.968], [9.668, 6.088, 21.269], [7.917, 7.501, 21.753], [6.167, 4.834, 22.858], [1.12, 8.442, 17.628], [7.725, 4.787, 18.776], [7.788, 8.409, 18.033], [4.502, 4.786, 18.787], [4.394, 8.516, 17.992], [0.921, 3.687, 23.279], [2.669, 6.088, 21.272], [4.422, 0.879, 23.232], [0.892, 4.691, 19.54], [7.92, 6.126, 23.223], [3.181, 4.003, 13.293], [6.073, 5.844, 19.244], [9.669, 3.363, 21.464], [4.418, 7.498, 21.754], [0.92, 2.25, 21.752], [9.669, 4.835, 22.852], [6.144, 7.243, 17.816], [6.122, 0.988, 19.075], [4.471, 10.004, 19.349], [4.417, 2.248, 21.756], [6.167, 0.84, 21.272], [9.649, 8.228, 15.177], [9.085, 6.311, 14.638], [-0.186, 6.224, 12.416], [1.037, 7.191, 15.798], [7.546, 0.89, 12.472], [0.457, 8.224, 13.389], [1.512, 0.962, 15.495], [3.325, 4.728, 15.142], [1.33, 5.077, 15.528], [4.208, 3.385, 16.848], [6.191, 5.094, 11.603], [0.2, 9.633, 16.157], [9.1, 4.382, 13.101], [5.908, 0.384, 15.096], [3.516, 8.604, 11.899], [3.02, 8.052, 14.527], [6.69, 5.395, 13.667], [4.894, 8.501, 15.824]]}, "run_times": ["melt and quench of 2 cells with the learned potential PET-MAD, 64 runs (162 atoms): 1,955 to 5,903 s each on 4 vCPUs (AMD EPYC, Intel Xeon).", "r²SCAN relaxation, 127 runs (162 atoms): 81 to 926 s each on 16 vCPUs (AMD EPYC, Intel Xeon).", "HSE06 single point, 4 runs (162 atoms): 489 to 983 s each on 16 vCPUs (AMD EPYC, Intel Xeon)."]}